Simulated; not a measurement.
{"formula": "Mg3Si4O10(O2)", "space_group": "Cc", "property": "large polarons", "method": {"name": "r²SCAN+rVV10, by Fröhlich's model and Feynman's solution of it, from the band masses, the Born charges and the vibrations at Γ, with the response to a field in r²SCAN", "program": "dft", "known_error": "In our tests on six simple semiconductors and halides, the electrons' coupling lay within 20% of the value that follows from measurements in five (listed by Devreese, arXiv:cond-mat/0004497) and was half of it in CuCl (whose measured phonon we took from memory), and holes, edges of d or f bands and compounds of Pb, Bi or Po weren't tested."}, "notes": ["Masses are in electron masses, at the polar phonons' energy from each band edge, and α is the Fröhlich coupling. The model leaves out short-range forces, which can trap a carrier whatever its α.", "The remaining notes are on the crystal's structure and ground state.", "The gap in r²SCAN+rVV10 is typically 20 to 30% too narrow, by our tests."], "caution": "Some of these results are doubtful; see the notes after them.", "values": {"electron_frohlich_coupling": 8.06, "electron_polaron_binding_meV": null, "electron_polaron_mass_m_e": null, "hole_frohlich_coupling": null, "hole_polaron_binding_meV": null, "hole_polaron_mass_m_e": null, "mean_longitudinal_polar_phonon_meV": 70}, "structure": {"cell": {"a": 5.391, "b": 9.093, "c": 18.757, "beta": 96.66}, "sites": [["Mg", "4a", 0, 0.0072, 0], ["Mg", "4a", 0.0324, 0.3366, 0.4999], ["Mg", "4a", 0.0645, 0.3197, 0.9993], ["Si", "4a", 0.2662, 0.4951, 0.6488], ["Si", "4a", 0.2667, 0.1689, 0.1485], ["Si", "4a", 0.2973, 0.3421, 0.3508], ["Si", "4a", 0.2989, 0.3219, 0.8509], ["O", "4a", 0.029, 0.2681, 0.3228], ["O", "4a", 0.0308, 0.2465, 0.8239], ["O", "4a", 0.2314, 0.4937, 0.5611], ["O", "4a", 0.2348, 0.1715, 0.061], ["O", "4a", 0.2647, 0.3371, 0.1776], ["O", "4a", 0.2527, 0.1322, 0.5338], ["O", "4a", 0.3124, 0.0405, 0.4657], ["O", "4a", 0.2999, 0.4896, 0.8219], ["O", "4a", 0.3286, 0.3446, 0.4383], ["O", "4a", 0.3342, 0.3207, 0.9386], ["O", "4a", 0.5341, 0.4194, 0.6762], ["O", "4a", 0.5352, 0.0952, 0.1762]], "relaxed_in": "r²SCAN+rVV10", "starting_structure": "a calculated one from the Alexandria database"}, "ground_state": {"method": "r²SCAN+rVV10", "program": "dft", "energy_above_hull_meV_per_atom": 118, "magnetic_order": "none"}, "notes_on_the_results": {"notes": ["ε∞ is 2.43 and ε₀ is 6.05, and 1/ε∞ − 1/ε₀, as a mean over directions, is 0.242. The longitudinal polar modes that screen most lie between 23 and 143 meV. One mean stands for them only roughly.", "Electrons, at Γ: the conductivity mass is 7.5, and α uses ⟨√m⟩² = 5.1. Summed over the polar modes, α is 8.06, and with a mean phonon of 70 meV the length √(ħ/2mω) is 3.3 Å. The polaron is bound by 687 meV, and its mass is 250. The polaron's binding and mass count as no value, since so strongly coupled a carrier may well trap itself and hop, which a large polaron's model doesn't describe.", "Holes, at Γ: by our interpolation, one of their bands is flat, or curves the other way, in some direction, so no mass is given, and the model isn't applied.", "Each band within 0.12 eV of an edge is calculated out to 0.4 Å⁻¹ from it, and interpolated smoothly between the calculated directions. The conductivity mass is from the carriers' mean squared speed in those bands, by Boltzmann's weights. Their kT is set to two fifths of the phonons' energy, so that a parabolic band's current would be carried at that energy.", "For the coupling and the range of masses, a band is taken as a parabola in each direction, which understates α and the polaron's mass where it flattens further out. Where it doesn't reach the phonons' energy, the parabola is fitted where it comes nearest to that, and is rough. In the coupling, a split-off band counts by its Boltzmann factor at 300 K, or is left out if it's over 0.04 eV away and flat in some direction. A polaron's mass is the conductivity mass times the factor that Feynman's whole solution gives for the ellipsoid that best fits its band.", "The lowest vibration at Γ, at 16 cm⁻¹, is too near zero to tell whether the crystal would distort.", "The remaining notes are on the crystal's structure and ground state.", "Another structure of this formula, one from the Materials Project in space group P-1, lies 7 meV per atom below the crystal."]}, "run_times": {"this_property": ["r²SCAN+rVV10 finite-difference Γ-point phonons with their ground state (38 atoms, 24 k-points): 13 min on 16 vCPUs (AMD EPYC).", "r²SCAN DFPT permittivity and Born charges with their ground state (38 atoms, 24 k-points, further k-points of its own for the field's response): 60 s on 16 vCPUs (AMD EPYC).", "r²SCAN+rVV10 single point with band energies (38 atoms, 24 k-points, bands at 105 k-points): 65 s on 16 vCPUs (Intel Xeon).", "Together these used 3.9 vCPU-hours."]}}